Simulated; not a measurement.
{"formula": "LuMg", "space_group": "Pm-3m", "property": "orbital make-up of the electronic states", "method": {"name": "r²SCAN, with Löwdin's projections of the states", "program": "our DFT code", "known_error": "In our tests on 61 crystals, our DFT code and VASP agreed within 0.05 eV on a centre and 1 point on a share nine times in ten, but another choice of orbitals often changes a share by 10 to 60% of itself, and typically moves a centre by 0.1 eV, or by 0.3 for an early metal's d and 0.7 for a metal's p."}, "notes": ["Our DFT code projects the states on free atoms' orbitals, made orthogonal by Löwdin's method, and our own script averages over energy, so counts and shares are approximate.", "A shell's centre is the mean energy of the middle 80% of its filled states, over all its element's atoms, and its marks are the means around their 10% and 90% points. Its count includes its share of the bonds, so a formally empty shell has one too.", "Energies are from the Fermi level, and states are counted down to −12 eV, or −17 for Lu 5d. A shell may have gaps between its marks, so its centre is a mean and needn't be a level. Weight in a distant band can pull a mark far out, and the centre too.", "Densities of states are of both spins, and are converged to about 5%, except beside narrow peaks and in dips. Those at the Fermi level are averaged over about 0.1 eV, so beside a steep edge they take in its tail.", "The rest of the states lies in shells that aren't named, such as most elements' outer s, or in no orbital, as between the atoms. Most metals' empty p shells aren't projected on, so their neighbours' counts and shares take in part of that weight.", "The d shell of Lu is wide enough to take in part of the neighbours' states, so its weight in the filled states and at the Fermi level can be too high.", "r²SCAN puts Lu's filled 4f levels too high, so their centre is too shallow.", "These states are calculated without spin–orbit coupling, which would split Lu 4f."], "caution": "The crystal's structure or ground state is in some doubt; see the notes after the results.", "structure": {"cell": {"a": 3.718}, "sites": [["Lu", "1a", 0, 0, 0], ["Mg", "1b", 0.5, 0.5, 0.5]], "relaxed_in": "r²SCAN", "starting_structure": "a measured one from the Crystallography Open Database"}, "values": {"filled_shells": {"Lu 5d": {"electrons_per_atom": 2.5, "centre_eV": -1.29, "lower_mark_eV": -3.2, "upper_mark_eV": -0.2}, "Lu 4f": {"electrons_per_atom": 14.0, "centre_eV": -5.36, "lower_mark_eV": -5.4, "upper_mark_eV": -5.3}}, "states_at_the_fermi_level_per_eV_per_atom": 1.0, "mean_states_per_eV_per_atom_in_ranges_from_the_fermi_level": {"−1.5 to 0 eV": 0.74, "−0.3 to 0 eV": 0.98, "0 to 0.3 eV": 0.85, "0 to 1.5 eV": 0.71}, "shares_at_the_fermi_level_percent": {"Lu 5d": 81, "the rest": 19}, "states_at_the_fermi_level_per_eV_per_atom_of_its_element": {"Lu 5d": 1.62, "Lu 4f": 0.001}}, "ground_state": {"method": "r²SCAN", "program": "our DFT code", "energy_above_hull_meV_per_atom": 0, "magnetic_order": "none"}, "notes_on_the_results": {"notes": ["Within 1.5 eV of the Fermi level the density of states, per eV and atom and averaged over about 0.1 eV, is highest (1.00) at the Fermi level. Within 1.5 eV of the Fermi level it is lowest (0.54) at the lower end of that range.", "The remaining notes are on the crystal's structure and ground state.", "Learned potentials relaxed some other structures of this formula and put them higher, and DFT didn't calculate them, so one may still be lower."]}, "run_times": {"this_property": ["Our DFT code, r²SCAN single point with density of states (2 atoms, 10×10×10 k-mesh, 18×18×18 k-mesh for the density of states): 8 s on 4 vCPUs (AMD EPYC)."]}}